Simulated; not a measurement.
{"material": "amorphous SiO₂/largely crystalline HfO₂ with an oxide layer of 75% Ce and 25% Eu", "family": "dipole layers between amorphous silica and largely crystalline hafnia", "design": {"dopant": "Eu", "codopant": "Ce", "share": 75}, "added_cations_1e14_per_cm2": {"Ce": 5.44, "Eu": 1.81}, "method": "Learned potentials made this structure. NEP89 quenched the two films, and PET-MAD relaxed them, and then, with every mass set to 25 u, melted the middle of the stack at 5000 K, held it at 3200 K for 4.5 ps, cooled it to 1400 K in 9 ps and then to 100 K, and relaxed it. r²SCAN in VASP at 420 eV (PAW, Γ point, dipole correction) then relaxed it for up to 12 steps, towards 0.12 eV/Å. Atoms tagged 0 stayed where the potentials put them, and those tagged 2 moved as one body. A threshold shift is the vacuum step of a blank, which is the same stack with a layer of HfO₂, less this stack's. The learned potential is poor for open 4f shells, so it melted Y in place of Eu, and only the DFT relaxation tells the two apart. There Eu is trivalent, with its 4f electrons held in the core, so their levels are left out of the gap. Our DFT code has no PAW file of Eu, Gd or Yb with 4f in the core, so VASP calculated these cells. The undoped ones are our DFT code's.", "check_against_measurements": "This method missed its check: for six elements, differences between mean shifts were 0.32 V off, where 0.25 was allowed and predicting no change gives 0.44. That supports a large change's direction, and not its size. The other quantities are unchecked. No measured shift was compared for Ce. No measured shift was compared for Eu.", "limits": "There is no silicon channel, gate metal or fixed charge, and the layer was put at the interface by hand. The potentials have no explicit long-range electrostatics. PET-MAD's energies favour large dipoles more than r²SCAN's do, so it probably exaggerates differences between layers. The slab's free faces can set its gap. The melt's height is fixed by an assumed volume for each oxide, which the added thickness mostly repeats.", "note": "This is one small glass. Its step scatters from glass to glass by 0.6 to 1.2 V, depending on the layer, so only the mean of many is a prediction. A state's shares are of its weight inside VASP's PAW spheres, and another division would give other shares.", "zero_of_the_shifts": "The blank only adds HfO₂ to HfO₂, which should shift nothing, yet its vacuum step lies 0.26 ± 0.05 V from that of the stack with no layer, for an unknown cause. So the zero of these shifts is unsure by about that much, and those from the blank were mostly more negative than the measured ones.", "threshold_shift_of_all_cells_V": {"mean": -0.483, "standard_error": 0.062, "cells": 123, "mean_from_the_stack_with_no_layer": -0.203}, "r2SCAN": {"vacuum_step_hafnia_less_silica_eV": -0.748, "slab_gap_eV": 0.926, "highest_filled_state_shares": {"O": 0.93, "Si": 0.0, "Hf": 0.06, "Ce": 0.0, "Eu": 0.0}, "lowest_empty_state_shares": {"O": 0.02, "Si": 0.0, "Hf": 0.0, "Ce": 0.97, "Eu": 0.0}, "threshold_shift_V": 0.201, "largest_force_left_eV_per_angstrom": 0.109, "dopants": {"Ce": {"effective_coordination_number": 4.79, "oxygen_bond_angstrom": 2.23, "share_of_its_oxygens_on_Si": 0.44, "share_of_its_oxygens_on_Hf": 0.59}, "Eu": {"effective_coordination_number": 4.9, "oxygen_bond_angstrom": 2.275, "share_of_its_oxygens_on_Si": 0.42, "share_of_its_oxygens_on_Hf": 0.58}}, "Si_O_Si_bridges": 38, "oxygens_on_one_Si": 20, "O_O_bonds": 0}, "structure_from_the_learned_potentials": {"cell_angstrom": [10.5, 10.5, 29.0], "elements": "O O Si Si O O O O O Si O O O Si Si Si O O Si O Si O O Si O Si O Si O O O O O O O Si Si O Si O Si Si Si O O O Si Si O Si O O O O Si O O Si O O O O O O Si O O O O O Si O Hf O O O O Hf Hf Hf O O O O O Hf O Hf O Hf O O O O Hf Hf O O Hf O O O Hf Hf Hf O O O O Hf O O Hf O O Hf Hf O O O O O O O O Hf O Hf O O O O Hf O O O Hf Hf O Hf O O Hf O Ce O Eu Ce O Ce Eu O O O O Ce O O O O O O Ce O O Ce O", "tags": "01011100010100111110101100111011011000000010000101000001101110110101001122121222111121212111222212121112122211222112112212211112111212212221121211111111111111111111111", "positions_angstrom": [[4.548, 9.423, 6.062], [9.9, 3.565, 9.075], [1.286, 8.733, 8.671], [0.693, 2.646, 9.486], [7.64, 5.484, 12.462], [1.715, 0.955, 13.278], [8.358, 1.677, 8.232], [8.595, 7.397, 7.526], [8.01, 4.345, 7.337], [4.599, 6.474, 10.051], [7.079, 8.586, 5.572], [0.316, 1.844, 10.819], [4.397, 6.359, 8.449], [4.321, 5.8, 6.952], [4.685, 9.422, 10.997], [2.425, 2.358, 13.658], [8.781, 8.786, 9.737], [8.755, 6.226, 9.977], [0.28, 5.047, 13.672], [0.946, 1.65, 8.214], [9.318, 7.404, 9.007], [2.76, 8.645, 7.984], [6.03, 1.416, 9.478], [7.529, 5.532, 10.828], [8.089, 6.135, 5.346], [7.242, 4.876, 5.993], [6.286, 9.512, 10.646], [4.413, 1.559, 9.497], [3.949, 0.127, 10.117], [6.336, 0.711, 5.09], [4.161, 7.958, 10.498], [3.696, 5.343, 10.842], [6.229, 2.314, 7.13], [8.068, 8.538, 12.25], [1.601, 3.237, 14.732], [0.662, 1.818, 6.604], [0.393, 9.435, 5.996], [3.767, 2.085, 8.064], [6.037, 2.273, 5.532], [2.039, 2.406, 6.028], [8.977, 3.139, 7.801], [6.831, 1.205, 8.13], [8.277, 9.116, 13.763], [0.237, 0.528, 5.697], [6.647, 10.227, 7.509], [4.456, 2.57, 5.391], [3.451, 2.866, 6.647], [7.878, 9.463, 10.932], [1.895, 8.942, 5.555], [3.091, 3.84, 10.897], [9.952, 2.892, 6.518], [6.951, 3.549, 5.02], [3.434, 4.455, 6.929], [9.718, 8.455, 5.403], [8.378, 7.651, 5.938], [4.209, 2.75, 10.547], [1.896, 3.676, 9.828], [3.227, 8.516, 6.41], [9.394, 6.854, 16.686], [1.766, 5.638, 14.006], [7.379, 10.401, 14.132], [3.613, 6.975, 6.082], [3.879, 2.382, 14.459], [6.157, 6.259, 10.378], [6.135, 9.835, 6.012], [9.921, 6.455, 13.666], [0.512, 7.299, 8.848], [0.823, 10.032, 17.622], [0.296, 9.447, 7.61], [5.799, 5.492, 6.386], [6.6, 3.416, 16.626], [1.288, 9.442, 10.105], [1.406, 0.154, 22.45], [5.24, 8.908, 21.971], [2.218, 7.46, 17.778], [0.037, 0.158, 23.923], [1.053, 4.816, 17.555], [9.243, 1.904, 23.55], [1.405, 7.154, 22.449], [9.243, 8.902, 23.553], [5.869, 3.572, 18.077], [6.424, 6.667, 17.829], [1.095, 3.468, 20.219], [10.005, 8.408, 19.04], [5.286, 7.157, 23.929], [9.292, 10.301, 18.371], [8.097, 0.154, 23.978], [2.061, 1.868, 19.088], [2.517, 1.904, 22.166], [6.196, 5.33, 19.487], [4.351, 6.796, 13.652], [7.521, 3.944, 10.454], [0.038, 7.157, 23.923], [8.097, 3.655, 23.977], [3.99, 8.903, 23.554], [6.654, 7.154, 22.455], [4.866, 8.331, 15.913], [10.49, 5.41, 21.966], [3.802, 8.664, 14.318], [7.765, 1.904, 22.166], [8.512, 1.3, 19.468], [3.419, 5.809, 16.195], [4.037, 1.411, 16.306], [1.405, 3.654, 22.449], [0.442, 3.16, 16.421], [8.097, 7.153, 23.98], [5.286, 0.156, 23.927], [7.766, 5.405, 22.166], [10.377, 4.061, 12.488], [5.272, 2.127, 19.734], [7.768, 8.904, 22.167], [5.286, 3.656, 23.929], [3.989, 5.404, 23.555], [8.204, 3.112, 16.644], [8.818, 10.388, 16.524], [3.99, 1.903, 23.556], [5.902, 8.956, 19.802], [3.54, 3.094, 19.833], [10.491, 8.909, 21.966], [5.239, 5.409, 21.972], [6.14, 0.334, 20.325], [0.037, 3.656, 23.921], [2.845, 3.655, 23.977], [7.578, 9.078, 18.636], [4.165, 1.097, 18.35], [8.433, 7.137, 18.35], [6.678, 3.532, 20.382], [6.655, 0.153, 22.455], [4.234, 8.662, 18.872], [10.147, 1.624, 15.334], [4.304, 5.764, 19.026], [2.845, 0.154, 23.978], [4.392, 7.184, 17.43], [10.49, 1.909, 21.964], [2.519, 8.905, 22.163], [1.599, 7.124, 20.346], [9.242, 5.404, 23.551], [6.654, 3.655, 22.455], [5.239, 1.91, 21.971], [8.079, 1.378, 15.268], [0.098, 2.146, 18.27], [2.844, 7.154, 23.976], [1.523, 8.741, 19.215], [2.518, 5.405, 22.164], [8.737, 2.787, 11.731], [8.091, 2.603, 13.657], [2.262, 5.259, 19.467], [3.931, 4.986, 14.344], [2.722, 3.473, 12.448], [9.294, 3.105, 19.889], [0.376, 10.389, 11.722], [8.338, 5.279, 19.131], [3.22, 10.4, 15.474], [6.663, 7.146, 20.359], [6.19, 4.577, 15.55], [1.052, 6.525, 16.108], [1.844, 8.324, 14.849], [2.292, 2.222, 17.019], [8.625, 0.373, 11.272], [6.091, 1.896, 16.094], [4.327, 9.536, 12.571], [1.689, 0.147, 20.109], [0.806, 10.257, 15.416], [10.112, 4.626, 15.183], [7.791, 7.9, 14.715], [8.069, 5.874, 14.578], [9.878, 9.596, 13.781]]}, "structure_after_r2SCAN": {"cell_angstrom": [10.5, 10.5, 29.0], "elements": "O O Si Si O O O O O Si O O O Si Si Si O O Si O Si O O Si O Si O Si O O O O O O O Si Si O Si O Si Si Si O O O Si Si O Si O O O O Si O O Si O O O O O O Si O O O O O Si O Hf O O O O Hf Hf Hf O O O O O Hf O Hf O Hf O O O O Hf Hf O O Hf O O O Hf Hf Hf O O O O Hf O O Hf O O Hf Hf O O O O O O O O Hf O Hf O O O O Hf O O O Hf Hf O Hf O O Hf O Ce O Eu Ce O Ce Eu O O O O Ce O O O O O O Ce O O Ce O", "tags": "01011100010100111110101100111011011000000010000101000001101110110101001122121222111121212111222212121112122211222112112212211112111212212221121211111111111111111111111", "positions_angstrom": [[4.548, 9.423, 6.062], [9.896, 3.573, 9.078], [1.286, 8.733, 8.671], [0.717, 2.678, 9.457], [7.615, 5.492, 12.406], [1.75, 1.017, 13.205], [8.358, 1.677, 8.232], [8.595, 7.397, 7.526], [8.01, 4.345, 7.337], [4.585, 6.559, 10.034], [7.079, 8.586, 5.572], [0.357, 1.897, 10.801], [4.397, 6.359, 8.449], [4.321, 5.8, 6.952], [4.703, 9.495, 10.909], [2.466, 2.431, 13.524], [8.836, 8.845, 9.703], [8.742, 6.286, 9.975], [0.273, 5.225, 13.403], [0.946, 1.65, 8.214], [9.33, 7.434, 8.993], [2.76, 8.645, 7.984], [6.057, 1.457, 9.485], [7.497, 5.597, 10.781], [8.089, 6.135, 5.346], [7.242, 4.876, 5.993], [6.292, 9.527, 10.516], [4.444, 1.626, 9.478], [3.948, 0.205, 10.073], [6.336, 0.711, 5.09], [4.129, 8.042, 10.451], [3.681, 5.43, 10.832], [6.229, 2.314, 7.13], [8.075, 8.636, 12.181], [1.657, 3.353, 14.56], [0.662, 1.818, 6.604], [0.393, 9.435, 5.996], [3.767, 2.085, 8.064], [6.037, 2.273, 5.532], [2.039, 2.406, 6.028], [8.977, 3.139, 7.801], [6.831, 1.205, 8.13], [8.257, 9.193, 13.705], [0.237, 0.528, 5.697], [6.647, 10.227, 7.509], [4.456, 2.57, 5.391], [3.451, 2.866, 6.647], [7.873, 9.532, 10.846], [1.895, 8.942, 5.555], [3.107, 3.921, 10.783], [9.952, 2.892, 6.518], [6.951, 3.549, 5.02], [3.434, 4.455, 6.929], [9.718, 8.455, 5.403], [8.378, 7.651, 5.938], [4.275, 2.873, 10.468], [1.926, 3.723, 9.71], [3.227, 8.516, 6.41], [9.452, 6.922, 16.467], [1.785, 5.764, 13.725], [7.374, 10.504, 14.026], [3.613, 6.975, 6.082], [3.928, 2.469, 14.294], [6.134, 6.369, 10.397], [6.135, 9.835, 6.012], [9.907, 6.62, 13.466], [0.512, 7.299, 8.848], [0.88, 10.145, 17.408], [0.296, 9.447, 7.61], [5.799, 5.492, 6.386], [6.577, 3.528, 16.388], [1.352, 9.433, 10.094], [1.428, 0.298, 22.169], [5.263, 9.053, 21.69], [2.296, 7.564, 17.539], [0.06, 0.302, 23.642], [1.086, 4.923, 17.281], [9.265, 2.048, 23.269], [1.427, 7.299, 22.168], [9.265, 9.047, 23.272], [5.88, 3.676, 17.848], [6.524, 6.741, 17.545], [1.111, 3.576, 19.963], [10.097, 8.493, 18.767], [5.308, 7.302, 23.648], [9.358, 10.4, 18.195], [8.12, 0.298, 23.698], [2.096, 1.989, 18.843], [2.54, 2.048, 21.885], [6.277, 5.46, 19.241], [4.406, 6.936, 13.422], [7.462, 4.03, 10.329], [0.061, 7.301, 23.642], [8.12, 3.799, 23.696], [4.012, 9.047, 23.273], [6.677, 7.299, 22.174], [4.964, 8.422, 15.699], [10.513, 5.554, 21.685], [3.858, 8.772, 14.162], [7.788, 2.049, 21.886], [8.587, 1.396, 19.277], [3.457, 5.936, 15.924], [4.08, 1.508, 16.128], [1.428, 3.799, 22.168], [0.482, 3.282, 16.18], [8.119, 7.298, 23.699], [5.308, 0.3, 23.647], [7.789, 5.55, 21.885], [10.37, 4.226, 12.236], [5.292, 2.265, 19.508], [7.791, 9.048, 21.886], [5.309, 3.8, 23.648], [4.012, 5.548, 23.274], [8.196, 3.326, 16.369], [8.851, 10.552, 16.383], [4.013, 2.047, 23.275], [5.958, 9.1, 19.558], [3.558, 3.228, 19.572], [10.513, 9.053, 21.686], [5.262, 5.553, 21.691], [6.185, 0.482, 20.046], [0.06, 3.8, 23.64], [2.867, 3.799, 23.696], [7.663, 9.185, 18.442], [4.168, 1.207, 18.154], [8.499, 7.262, 18.126], [6.714, 3.657, 20.116], [6.677, 0.298, 22.175], [4.328, 8.759, 18.597], [10.167, 1.747, 15.139], [4.404, 5.879, 18.755], [2.868, 0.298, 23.697], [4.477, 7.264, 17.187], [10.513, 2.053, 21.683], [2.541, 9.049, 21.882], [1.648, 7.283, 20.098], [9.264, 5.548, 23.27], [6.676, 3.799, 22.174], [5.261, 2.054, 21.69], [8.106, 1.486, 15.11], [0.112, 2.271, 18.027], [2.867, 7.298, 23.695], [1.614, 8.861, 18.96], [2.54, 5.549, 21.884], [8.73, 2.868, 11.565], [8.119, 2.676, 13.494], [2.325, 5.395, 19.208], [3.959, 5.102, 14.047], [2.708, 3.514, 12.301], [9.356, 3.229, 19.661], [0.331, 10.386, 11.658], [8.421, 5.397, 18.905], [3.292, 10.481, 15.326], [6.708, 7.278, 20.084], [6.108, 4.662, 15.308], [1.113, 6.644, 15.856], [1.895, 8.454, 14.64], [2.299, 2.276, 16.782], [8.583, 0.466, 11.166], [6.128, 1.982, 15.9], [4.399, 9.681, 12.481], [1.708, 0.279, 19.855], [0.887, 10.405, 15.251], [10.166, 4.742, 14.924], [7.758, 7.973, 14.637], [8.096, 5.935, 14.51], [9.856, 9.666, 13.768]]}, "run_times": ["melt and quench of 2 cells with the learned potential PET-MAD, 64 runs (167 atoms): 2,068 to 5,262 s each on 4 vCPUs (AMD EPYC, Intel Xeon).", "r²SCAN relaxation in VASP, 128 runs (167 atoms): 1,281 to 13,931 s each on 16 vCPUs (AMD EPYC, Intel Xeon).", "HSE06 single point in VASP, 4 runs (167 atoms): 1,666 to 3,541 s each on 16 vCPUs (AMD EPYC, Intel Xeon)."]}